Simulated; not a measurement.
{"formula": "CuTa2O6", "space_group": "Immm", "property": "band gap", "method": {"name": "HSE06, without phonons or spin–orbit coupling, but for the values that name the coupling", "program": "dft", "known_error": "In our tests on nine magnetic oxides of copper, HSE06's gap was always wider than the measured one, by 1.4 eV on average."}, "notes": ["Whether the gap is direct is judged in the zone of the magnetic cell, which is twice as large as the crystal's primitive cell and folds its bands.", "Excitations within a partly filled d shell can absorb light far below this gap.", "That is with the moments along c, and is only an estimate, since a magnet's band edges may be other states in the two methods.", "The remaining notes are on the crystal's structure and ground state.", "r²SCAN can choose the wrong magnetic order, or give one to a crystal that really has none."], "structure": {"cell": {"a": 7.452, "b": 7.548, "c": 7.563}, "sites": [["Cu", "2a", 0, 0, 0], ["Cu", "2c", 0.5, 0.5, 0], ["Ta", "8k", 0.25, 0.25, 0.25], ["O", "8l", 0, 0.3039, 0.206], ["O", "8m", 0.1922, 0, 0.1775], ["O", "8n", 0.313, 0.316, 0]], "relaxed_in": "r²SCAN", "starting_structure": "a calculated one from the Materials Project"}, "values": {"band_gap_eV": 3.35, "gap_type": "indirect", "least_direct_gap_eV": 3.58, "band_gap_with_spin_orbit_eV": 3.35, "sizes_of_the_largest_moments_within_atomic_spheres_μB": {"Cu": 0.75}}, "measured": ["Measured on CuTa2O6 (phase not stated): band gap 2.4 eV (approximate)."], "ground_state": {"method": "r²SCAN", "program": "dft", "energy_above_hull_meV_per_atom": 20, "band_gap_eV": 1.29, "band_gap_with_spin_orbit_eV": 1.28, "magnetic_order": "antiferromagnetic"}, "notes_on_the_results": {"notes": ["Spin–orbit coupling doesn't change the gap in r²SCAN on this structure, and so is taken not to change HSE06's.", "The remaining notes are on the crystal's structure and ground state.", "Another structure of this formula, one from OQMD in space group Pmmm, lies 17 meV per atom below the crystal."]}, "run_times": {"this_property": ["HSE06 single point with band energies (36 atoms, 3×3×3 k-mesh, bands at 7 k-points, spin-polarised): 72 s on 32 vCPUs (AMD EPYC)."]}}